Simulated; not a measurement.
{"formula": "CaCu4Ga", "space_group": "Cmmm", "property": "relaxed structure and formation energy", "method": {"name": "r²SCAN", "program": "dft", "known_error": "On alloys and other crystals with few anions or none in our tests, it missed measured formation enthalpies by 0.05 eV per atom and volumes by 1.5% on average. Its competing phases and elements may have used one too. Put on one zero, their energies agreed within 0.13 meV per atom in nine of ten, but about one magnetic run in fifty ended in another state."}, "notes": ["A learned potential took the relaxation's first steps, and DFT finished it. No distortion of lower symmetry was looked for, except any that an order of spins or orbitals brings, so the crystal may be unstable against one.", "The hull is built from a list of measured and predicted phases of these elements, in the same method. Most of those were relaxed by a learned potential and then loosely by DFT, which in a few left the potential's cell as it was.", "In our tests the cohesive energies of 22 transition metals missed by 0.4 eV per atom on average, and a compound carries its elements' errors in proportion.", "The states at the Fermi level are averaged over about 0.1 eV.", "A label such as Cu1 counts that element's sites, in the structure's order.", "The formation energy is relative to fcc Ca, fcc Cu and α-Ga."], "structure": {"cell": {"a": 5.139, "b": 8.793, "c": 4.052}, "sites": [["Ca", "2a", 0, 0, 0], ["Cu", "4f", 0.25, 0.25, 0.5], ["Cu", "4i", 0, 0.3333, 0], ["Ga", "2c", 0.5, 0, 0.5]], "relaxed_in": "r²SCAN", "before_relaxation": {"source": "a guess, made by putting other elements into another crystal's structure, and relaxing or resizing it with learned potentials", "space_group": "Cmmm", "cell": {"a": 5.136, "b": 8.762, "c": 4.051}, "sites": [["Ca", "2a", 0, 0, 0], ["Cu", "4f", 0.25, 0.25, 0.5], ["Cu", "4i", 0, 0.3322, 0], ["Ga", "2c", 0.5, 0, 0.5]]}}, "values": {"formation_energy_eV_per_atom": -0.213, "energy_above_hull_meV_per_atom": 0, "cohesive_energy_eV_per_atom": 3.63, "band_gap_eV": 0.0, "states_at_fermi_level_per_eV_per_atom": 0.41, "unenhanced_sommerfeld_coefficient_mJ_per_K2_per_mol_of_atoms": 0.96, "density_g_per_cm3": 6.6, "volume_Å3_per_atom": 15.26, "magnetic_order": "none", "dimensions_of_bonding": 3, "is_polar": false, "nearest_neighbours_Å": {"Cu–Ga": 2.5, "Cu–Cu": 2.51, "Ca–Cu": 2.93}, "neighbours": {"Ca": "14 Cu (2 at 2.93, 4 at 2.96 and 8 at 3.25 Å) and 4 Ga at 3.27 Å", "Cu1": "6 Cu (4 at 2.51 and 2 at 2.57 Å), 2 Ga at 2.55 Å and 4 Ca at 3.25 Å [icosahedron]", "Cu2": "2 Ga at 2.50 Å, 7 Cu (4 at 2.51, 1 at 2.93 and 2 at 2.96 Å) and 3 Ca (1 at 2.93 and 2 at 2.96 Å)", "Ga": "8 Cu (4 at 2.50 and 4 at 2.55 Å) and 4 Ca at 3.27 Å [icosahedron]"}, "lowest_mixture_of_other_formulas": [{"formula": "Ca2Cu7Ga3", "space_group": "P2/m", "share_of_atoms": 0.667, "formation_energy_eV_per_atom": -0.256, "structure_is_by_analogy": true}, {"formula": "CaCu5", "space_group": "P6/mmm", "share_of_atoms": 0.333, "formation_energy_eV_per_atom": -0.115, "structure_is_from": "the Materials Project"}], "energy_above_that_mixture_meV_per_atom": -4}, "notes_on_the_results": {"notes": ["Another structure of this formula, one built by analogy in space group F-43m, lies 73 meV per atom above the crystal.", "The relaxed crystal is itself among the listed phases, one built by analogy with a form of CeCu₄Ga.", "No lower state came from starting with parallel spins."]}, "run_times": {"relaxation_and_ground_state": ["The learned potential PET-MAD, first guess at the structure, which DFT may not use (6 atoms): 9 s on 4 vCPUs (Intel Xeon).", "r²SCAN single point, 5 runs (6 atoms): from 8 s (90 k-points, spin-polarised) to 19 s (1,000 k-points) on 4 vCPUs (AMD EPYC), summing to 63 s.", "r²SCAN relaxation (6 atoms, 420 k-points, 5 steps): 14 s on 4 vCPUs (AMD EPYC).", "r²SCAN relaxation (6 atoms, 1,000 k-points, 5 steps): 9 s on 16 vCPUs (AMD EPYC).", "r²SCAN single point with band energies (6 atoms, 504 k-points, bands at 382 k-points): 10 s on 16 vCPUs (AMD EPYC).", "Together these used 11 vCPU-minutes."]}}